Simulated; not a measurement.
{"series": "Permittivity and gap: perovskite SrZrO₃ with 2 M for Zr in 8 formula units, with its cations in a quasi-random order, stress-free", "what_changes": "M", "about": "These values are gathered from the members' own records, and the series may have further members that aren't given here. A pair of members is compared in the methods that have both. The methods disagree on it if two put it in opposite orders, each by more than any stated margin, and it's otherwise too close to tell if one is within that margin. Signs are counted likewise. A percentage is null where the mean size is within the margin. Agreement between methods doesn't show that they're right.", "quantities": [{"quantity": "1000 over the mean static permittivity", "methods_and_checks": ["DFT in VASP at 0 K, in small ordered cells, from structures that the learned potential PET-MAD proposed. Each functional has its own relaxations. A ferroelectric cell's permittivity is that of one frozen domain. So a dopant or strain that makes it more polar can lower it here, and yet raise it at room temperature, by bringing the Curie point nearer. No such permittivity has a check against measurements. Of the checks against measurements that bear on such cells, r²SCAN+rVV10 passed 2 and missed 1, as the members' records say. It missed the check of changes with doping and alloying. A doped cell is one arrangement in one shape of cell, either of which can decide the sign of a change."], "members": [{"member": "Hf", "note": "As the cell repeats, its added Hf atoms form endless rows of sites under 4 Å apart.", "r²SCAN+rVV10": 30.8, "PBEsol": 28.3, "LDA": 31.7}, {"member": "Sn", "note": "As the cell repeats, its added Sn atoms form endless rows of sites under 4 Å apart.", "r²SCAN+rVV10": 36.0, "PBEsol": 33.8, "LDA": 37.6}], "agreement": {"margin": 0.5, "all methods": {"on_each_member's_sign": {"agree": 2, "disagree": 0}, "on_each_pair's_order": {"agree": 1, "disagree": 0}}, "PBEsol against r²SCAN+rVV10": {"on_each_member's_sign": {"agree": 2, "disagree": 0}, "on_each_pair's_order": {"agree": 1, "disagree": 0}, "mean_difference": -2.35, "mean_absolute_difference_as_percent_of_the_mean_size": 7.0, "mean_absolute_difference_in_changes_between_members_as_percent_of_their_mean_size": 5.8}, "LDA against r²SCAN+rVV10": {"on_each_member's_sign": {"agree": 2, "disagree": 0}, "on_each_pair's_order": {"agree": 1, "disagree": 0}, "mean_difference": 1.25, "mean_absolute_difference_as_percent_of_the_mean_size": 3.7, "mean_absolute_difference_in_changes_between_members_as_percent_of_their_mean_size": 13.5}}}, {"quantity": "the permittivity between fields of ±1 MV/cm along the most polarisable axis", "methods_and_checks": ["DFT in VASP at 0 K, in small ordered cells, from structures that the learned potential PET-MAD proposed. Each functional has its own relaxations. For such cells it has no check against measurements. A doped cell is one arrangement in one shape of cell, either of which can decide the sign of a change."], "members": [{"member": "Hf", "note": "As the cell repeats, its added Hf atoms form endless rows of sites under 4 Å apart.", "r²SCAN+rVV10": 33.7, "PBEsol": 37.8, "LDA": 33.6}, {"member": "Sn", "note": "As the cell repeats, its added Sn atoms form endless rows of sites under 4 Å apart.", "r²SCAN+rVV10": 30.1, "PBEsol": 33.5, "LDA": 29.5}], "agreement": {"margin": 1.0, "all methods": {"on_each_member's_sign": {"agree": 2, "disagree": 0}, "on_each_pair's_order": {"agree": 1, "disagree": 0}}, "PBEsol against r²SCAN+rVV10": {"on_each_member's_sign": {"agree": 2, "disagree": 0}, "on_each_pair's_order": {"agree": 1, "disagree": 0}, "mean_difference": 3.75, "mean_absolute_difference_as_percent_of_the_mean_size": 11.8, "mean_absolute_difference_in_changes_between_members_as_percent_of_their_mean_size": 19.4}, "LDA against r²SCAN+rVV10": {"on_each_member's_sign": {"agree": 2, "disagree": 0}, "on_each_pair's_order": {"agree": 1, "disagree": 0}, "mean_difference": -0.35, "mean_absolute_difference_as_percent_of_the_mean_size": 1.1, "mean_absolute_difference_in_changes_between_members_as_percent_of_their_mean_size": 13.9}}}, {"quantity": "the gap, in eV", "methods_and_checks": ["DFT in VASP at 0 K, in small ordered cells, from structures that the learned potential PET-MAD proposed. Each functional has its own relaxations, but for the hybrids and any G₀W₀, which are on the r²SCAN+rVV10 structures. Of the checks against measurements that bear on such cells, HSE06 passed 1 and missed none, as the members' records say. A doped cell is one arrangement in one shape of cell, either of which can decide the sign of a change."], "members": [{"member": "Hf", "note": "As the cell repeats, its added Hf atoms form endless rows of sites under 4 Å apart.", "r²SCAN+rVV10": 4.37, "PBEsol": 3.83, "LDA": 3.86, "HSE06": 5.43, "dielectric-dependent hybrid": 5.88}, {"member": "Sn", "note": "As the cell repeats, its added Sn atoms form endless rows of sites under 4 Å apart.", "r²SCAN+rVV10": 4.32, "PBEsol": 3.57, "LDA": 3.81, "HSE06": 5.36, "dielectric-dependent hybrid": 5.81}], "agreement": {"margin": 0.02, "all methods": {"on_each_member's_sign": {"agree": 2, "disagree": 0}, "on_each_pair's_order": {"agree": 1, "disagree": 0}}, "PBEsol against r²SCAN+rVV10": {"on_each_member's_sign": {"agree": 2, "disagree": 0}, "on_each_pair's_order": {"agree": 1, "disagree": 0}, "mean_difference": -0.645, "mean_absolute_difference_as_percent_of_the_mean_size": 14.8, "mean_absolute_difference_in_changes_between_members_as_percent_of_their_mean_size": 420.0}, "LDA against r²SCAN+rVV10": {"on_each_member's_sign": {"agree": 2, "disagree": 0}, "on_each_pair's_order": {"agree": 1, "disagree": 0}, "mean_difference": -0.51, "mean_absolute_difference_as_percent_of_the_mean_size": 11.7, "mean_absolute_difference_in_changes_between_members_as_percent_of_their_mean_size": 0.0}, "HSE06 against r²SCAN+rVV10": {"on_each_member's_sign": {"agree": 2, "disagree": 0}, "on_each_pair's_order": {"agree": 1, "disagree": 0}, "mean_difference": 1.05, "mean_absolute_difference_as_percent_of_the_mean_size": 24.2, "mean_absolute_difference_in_changes_between_members_as_percent_of_their_mean_size": 40.0}, "dielectric-dependent hybrid against r²SCAN+rVV10": {"on_each_member's_sign": {"agree": 2, "disagree": 0}, "on_each_pair's_order": {"agree": 1, "disagree": 0}, "mean_difference": 1.5, "mean_absolute_difference_as_percent_of_the_mean_size": 34.5, "mean_absolute_difference_in_changes_between_members_as_percent_of_their_mean_size": 40.0}}}]}